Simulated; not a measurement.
{"formula": "CaAg2Te2", "space_group": "P-3m1", "property": "orbital make-up of the electronic states", "method": {"name": "r²SCAN+rVV10, with Löwdin's projections of the states", "program": "our DFT code", "known_error": "In our tests on 61 crystals, our DFT code and VASP agreed within 0.05 eV on a centre and 1 point on a share nine times in ten, but another choice of orbitals often changes a share by 10 to 60% of itself, and typically moves a centre by 0.1 eV, or by 0.3 for an early metal's d and 0.7 for a metal's p."}, "notes": ["Our DFT code projects the states on free atoms' orbitals, made orthogonal by Löwdin's method, and our own script averages over energy, so counts and shares are approximate.", "A shell's centre is the mean energy of the middle 80% of its filled states, over all its element's atoms, and its marks are the means around their 10% and 90% points. Its count includes its share of the bonds, so a formally empty shell has one too.", "Energies are from the valence-band top, and states are counted down to −12 eV, or −17 for Te 5s and Te 5p. A shell may have gaps between its marks, so its centre is a mean and needn't be a level. Weight in a distant band can pull a mark far out, and the centre too.", "The shares of the highest filled and the lowest empty state are means over any states that are degenerate with them. Those within 0.3 eV can differ, since a flatter band nearby can outweigh that state.", "The empty d shell of Ca is projected on for the shares, and not for the counts.", "The d shell of Ca is wide enough to take in part of the neighbours' states, so its weight in the filled states can be too high.", "These states are calculated without spin–orbit coupling, which would split Te 5p.", "The remaining notes are on the crystal's structure and ground state.", "r²SCAN+rVV10 puts Cu's and Ag's filled d levels too high, so such a compound's gap is typically 0.6 to 1.1 eV too narrow, and can close.", "With spin–orbit coupling a gap in r²SCAN+rVV10 is usually too narrow, so it needn't be nearer the real one than the gap without."], "caution": "Some of these results are doubtful; see the notes after them.", "structure": {"cell": {"a": 4.551, "c": 7.538}, "sites": [["Ag", "2d", "1/3", "2/3", 0.392], ["Ca", "1a", 0, 0, 0], ["Te", "2d", "1/3", "2/3", 0.7676]], "relaxed_in": "r²SCAN+rVV10", "starting_structure": "a calculated one from the Alexandria database"}, "values": {"filled_shells": {"Ag 4d": {"electrons_per_atom": 9.9, "centre_eV": -4.09, "lower_mark_eV": -4.9, "upper_mark_eV": -2.5}, "Te 5s": {"electrons_per_atom": 1.8, "centre_eV": -11.22, "lower_mark_eV": -11.5, "upper_mark_eV": -9.0}, "Te 5p": {"electrons_per_atom": 5.1, "centre_eV": -2.62, "lower_mark_eV": -4.9, "upper_mark_eV": -0.8}}, "shares_within_0.3_eV_of_the_valence_band_top_percent": {"Te 5p": 78, "Ag 4d": 16, "Ca 3d": 3, "the rest": 3}, "shares_within_0.3_eV_of_the_conduction_band_bottom_percent": {"Te 5s": 29, "Te 5p": 12, "Ca 3d": 5, "the rest": 54}, "shares_of_the_highest_filled_state_percent": {"Te 5p": 84, "Ag 4d": 15, "the rest": 1}, "shares_of_the_lowest_empty_state_percent": {"Te 5s": 33, "Te 5p": 5, "Ca 3d": 3, "the rest": 58}}, "ground_state": {"method": "r²SCAN+rVV10", "program": "our DFT code", "energy_above_hull_meV_per_atom": 23, "magnetic_order": "none"}, "notes_on_the_results": {"notes": ["The rest of the states lies in shells that aren't named, such as most elements' outer s, or in no orbital, as between the atoms. At the conduction-band bottom it is so large that the named shells are a poor description. Most metals' empty p shells aren't projected on, so their neighbours' counts and shares take in part of that weight."]}, "run_times": {"this_property": ["Our DFT code, r²SCAN+rVV10 single point with density of states, 2 runs (5 atoms, 196 k-points, 1,568-point k-mesh for the density of states): 7 to 8 s each on 16 vCPUs (AMD EPYC).", "Of these, the runs added for the analysis of the shells (methods run: r²SCAN+rVV10) used 1.9 vCPU-minutes.", "Of these, the runs added for the analysis of the band edges (methods run: r²SCAN+rVV10) used 2.1 vCPU-minutes.", "A calculation may also rest on runs that weren't added for it."]}}